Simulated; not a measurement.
{"formula": "Bi6WO12", "space_group": "R-3", "property": "point defect", "of": {"defect": "interstitial W"}, "method": {"name": "r²SCAN+rVV10 supercell at one k-point, searched from several starting structures in PBEsol, corrected for its size, and set against HSE06's band edges", "program": "VASP 6.6.1, with our DFT code for the band edges and the permittivity, and pydefect 0.10.1 for the correction"}, "notes": ["Charges from +6 to +2 were calculated, in a supercell of 76 atoms whose images lie 10.4 Å apart. There, at one mean-value k-point, away from Γ, VASP relaxed 14 defect structures with PBEsol, and then, with r²SCAN+rVV10, the best at each charge that the defect held. A relaxation stops, often at its first step in the second functional, once it is predicted to gain under 4 meV more in the first or 8 meV in the second, and that gain is counted. One that runs out of steps may have up to 50 meV left. The size correction (after Kumagai and Oba) uses a static permittivity of 37 to 82 by axis.", "Each charge's spin was chosen at a k-point that splits degenerate levels, and in PBEsol unless another came close there, so a higher one may be the true one. Only its likeliest places were calculated, so a lower one may have been missed. Only the nearest neighbours are listed, so longer bonds may be left out.", "The remaining notes are on the crystal's structure and ground state.", "Without spin–orbit coupling, a wide gap in r²SCAN+rVV10 of an oxide of Bi is typically within about 10% of the measured edge of absorption.", "With spin–orbit coupling a gap in r²SCAN+rVV10 is usually too narrow, so it needn't be nearer the real one than the gap without."], "caution": "Some of these results are doubtful; see the notes after them.", "structure": {"cell": {"a": 10.357, "c": 9.315}, "sites": [["Bi", "18f", 0.0474, 0.2407, 0.6582], ["W", "3a", 0, 0, 0], ["O", "18f", 0.0423, 0.1704, 0.8835], ["O", "18f", 0.0398, 0.2012, 0.3869]], "relaxed_in": "r²SCAN+rVV10", "starting_structure": "a calculated one from the Alexandria database"}, "values": {"stable_charges": null, "transition_levels": null}, "ground_state": {"method": "r²SCAN+rVV10", "program": "our DFT code", "energy_above_hull_meV_per_atom": 16, "magnetic_order": "none"}, "notes_on_the_results": {"notes": ["The band edges are HSE06's, by our DFT code, 3.3 eV apart. Aligned by the mean electrostatic potential, HSE06's valence-band top lies 0.45 eV below r²SCAN+rVV10's, and its conduction-band bottom 0.33 eV above r²SCAN+rVV10's, whose gap is 2.54 eV with the supercell's settings. These values leave out spin–orbit coupling, which narrows the ground state's gap by 0.53 eV. Unless it is said below, a deep level stays put while those edges move, so its depth changes by that edge's shift.", "The defect's levels aren't settled, since at a charge of +4 the whole cell rearranged. Started from the same rearrangement, the perfect supercell gains nothing that matters in PBEsol, so the rearrangement is the defect's own, and reaches too far for this cell.", "The study goes on without counting those runs of the defect, so none of the numbers below is settled. As the Fermi level rises through the gap, the defect's charge goes from +6 to +5, then +2, then +1, then 0. (+6/+5) lies 1.94 eV above the valence-band top and 1.38 eV below the conduction-band bottom. (+5/+2) lies 2.19 eV above the valence-band top and 1.13 eV below the conduction-band bottom. It takes more than one electron at once (negative U), and there the charge +4 lies 0.70 eV higher and +3 lies 0.03 eV higher. (+2/+1) isn't settled: at a charge of +1, its electron might trap itself in so polar a crystal, and no distortion that would trap it was calculated. (+1/0) isn't settled: at a charge of +1, its electron might trap itself in so polar a crystal, and no distortion that would trap it was calculated. It isn't known whether the defect can turn negative.", "At a charge of +5, with one unpaired electron and 73% of the atoms' spin on one W, it has 6 O at 1.90 to 2.01 Å. At a charge of +2, it has 6 O at 1.95 to 2.18 Å, and one O atom has moved 0.9 Å off its site. At a charge of +6, it has 6 O at 1.92 Å.", "Formation energy, not settled: 3.63 eV with the Fermi level in mid-gap (−6.35 eV at the valence-band top and 8.80 eV or less at the conduction-band bottom), under the conditions of growth that favour the defect most, with a chemical potential, counted from the element at 0 K, of −3.66 eV for W, in equilibrium with elemental Bi, solid Bi₂O₃ from the Materials Project and solid Bi₂WO₆ from the Materials Project. Under the conditions that favour it least, it costs 3.43 eV more. Where the energy is below zero, the defect would form until it had moved the Fermi level. These energies put the crystal 16 meV per atom above its competing phases of other formulas, which is within the functional's error, so it is taken as level with them, which narrows the chemical potentials' range or fixes them.", "At a charge of +5 the defect can capture a hole from the valence-band top, which frees 1.94 eV. Its luminescence isn't settled, since its levels aren't, so these numbers are only for information. The atoms then move, by 3.1 amu^½ Å in mass-weighted distance, and give 0.69 eV to phonons, so the emission peaks at 1.26 eV. Of that relaxation, 0.11 eV is the correction for the cell's size, mostly for the ions' polarisation beyond it. The motion and its forces are only those within the cell. By the forces that set off that motion, the phonons' mean energy is 60 meV, and so the Huang–Rhys factor is 11. That makes the band 0.48 eV wide at half its height in the cold, and 0.53 eV at 300 K. The two states' parabolas cross 0.58 eV up, which is the classical barrier to capture without light. Any error in HSE06's gap passes into these energies.", "At a charge of +4 at least one starting structure didn't settle, or rearranged the whole cell, and is left out. Where W has a partly filled d or f shell, its levels are less sure, since r²SCAN misplaces such a shell. At a charge of +6 the correction for the cell's size is 2.7 eV. It takes the charge as a point, and hasn't been tested here at so high a charge, so what rests on that state is less sure than usual.", "These further numbers aren't settled. Another state at a charge of +4 isn't counted, since the whole cell rearranged. If it is counted, then by r²SCAN+rVV10's own states, at +6, +5, +4, +3 and +2, the uncounted state at a charge of +4 misses being stable by 0.27 eV. With a calculated band mass of 0.86 free-electron masses, a hydrogen-like model would bind the electron at a charge of +1 by roughly 0.02 eV."], "on_the_method": {"known_error": "This sort of defect wasn't checked systematically, but donors' levels deeper than 0.1 eV were 0.4 eV from measured ones on average, and anion vacancies' 0.6 eV; formation energies were 0.5 eV off for Schottky and Frenkel pairs, nearly all in halides, and a like calculation of neutral oxygen vacancies was 0.8 eV off."}}, "run_times": {"this_property": ["Our DFT code, r²SCAN single point, 2 runs (19 atoms): 6 s (54 k-points) and 16 s (162 k-points) on 4 vCPUs (Intel Xeon 6975P-C).", "Our DFT code, r²SCAN single point with band energies, 3 runs (19 atoms): from 12 s (54 k-points, bands at 40 k-points) to 15 s (54 k-points, bands at 47 k-points) on 4 vCPUs, summing to 39 s.", "Our DFT code, HSE06 single point with band energies (19 atoms, 54 k-points, bands at 3 k-points): 2.0 min on 16 vCPUs (AMD EPYC).", "Our DFT code, r²SCAN DFPT Γ-point phonons, permittivity and Born charges with their ground state (19 atoms, 4×4×4 k-mesh, further k-points of its own for the field's response): 67 s on 16 vCPUs (AMD EPYC).", "pydefect, finite-size charge corrections, 23 runs: 2 to 4 s each on 4 vCPUs (AMD EPYC), summing to 66 s.", "Its runs, timed or not, include those on the perfect crystal, and any on an element, but not those behind its hull of competing phases."]}}